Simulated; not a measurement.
{"formula": "La2CoAl8", "space_group": "P4/mmm", "property": "relaxed structure and formation energy", "method": {"name": "r²SCAN", "program": "dft", "known_error": "On alloys and other crystals with few anions or none in our tests, it missed measured formation enthalpies by 0.05 eV per atom and volumes by 1.5% on average. Its competing phases and elements may have used any of our builds. Put on one zero, their energies agreed within 0.13 meV per atom in nine of ten, but about one magnetic run in fifty ended in another state."}, "notes": ["A learned potential took the relaxation's first steps, and DFT finished it. No distortion of lower symmetry was looked for, except any that an order of spins or orbitals brings, so the crystal may be unstable against one.", "The hull is built from a list of measured and predicted phases of these elements, in the same method. Most of those were relaxed by a learned potential and then loosely by DFT, which in a few left the potential's cell as it was.", "In our tests the cohesive energies of 22 transition metals missed by 0.4 eV per atom on average, and a compound carries its elements' errors in proportion.", "The states at the Fermi level are averaged over about 0.1 eV.", "A label such as Al1 counts that element's sites, in the structure's order.", "The formation energy is relative to double hcp La, ferromagnetic fcc Co (lower in r²SCAN than its usual form) and fcc Al.", "Our list of phases has no other structure of this formula, so none was compared.", "r²SCAN puts the magnetic metals Cr, Fe and Co too low in energy beside many of their compounds, so one that has been made can seem unstable, most of all where that element is among its competing phases. In our tests, the formation energies of CoSb, Co₂P, Zr₂Co, HfCo₂, FeGe, FeSi and Cr₃Si lay about 0.1 to 0.2 eV per atom above measured ones, but those of Pt's alloys with Cr or Fe (CrPt₃, FePt, FePt₃ and Fe₃Pt) lay about as far below."], "values": {"formation_energy_eV_per_atom": -0.32, "energy_above_hull_meV_per_atom": 150, "cohesive_energy_eV_per_atom": 4.08, "band_gap_eV": 0.0, "states_at_fermi_level_per_eV_per_atom": 0.32, "unenhanced_sommerfeld_coefficient_mJ_per_K2_per_mol_of_atoms": 0.74, "density_g_per_cm3": 4.24, "volume_Å3_per_atom": 19.66, "magnetic_order": "none", "dimensions_of_bonding": 3, "is_polar": false, "nearest_neighbours_Å": {"Co–Al": 2.51, "Al–Al": 2.56, "La–Al": 3.06}, "neighbours": {"La": "12 Al (4 at 3.06, 4 at 3.10 and 4 at 3.13 Å)", "Co": "8 Al at 2.51 Å [cube]", "Al1": "8 Al (4 at 3.06 and 4 at 3.17 Å) and 4 La at 3.13 Å [cuboctahedron]", "Al2": "4 La at 3.06 Å and 8 Al (4 at 3.07 and 4 at 3.17 Å) [cuboctahedron]", "Al3": "2 Co at 2.51 Å, 7 Al (1 at 2.56, 4 at 3.06 and 2 at 3.07 Å) and 2 La at 3.10 Å"}, "shortest_distances_of_other_pairs_Å": {"La–Co": 3.5}, "lowest_mixture_of_other_formulas": [{"formula": "LaAl3", "space_group": "P6_3/mmc", "share_of_atoms": 0.455, "formation_energy_eV_per_atom": -0.481, "structure_is_from": "the Materials Project"}, {"formula": "LaCo2Al9", "space_group": "P6/mmm", "share_of_atoms": 0.273, "formation_energy_eV_per_atom": -0.418, "structure_is_from": "Alexandria"}, {"formula": "LaCoAl4", "space_group": "Pmma", "share_of_atoms": 0.273, "formation_energy_eV_per_atom": -0.503, "structure_is_from": "the Materials Project"}], "energy_above_that_mixture_meV_per_atom": 150}, "structure": {"cell": {"a": 4.33, "c": 11.539}, "sites": [["La", "2g", 0, 0, 0.3035], ["Co", "1a", 0, 0, 0], ["Al", "2e", 0, 0.5, 0.5], ["Al", "2h", 0.5, 0.5, 0.2997], ["Al", "4i", 0, 0.5, 0.1108]], "relaxed_in": "r²SCAN", "before_relaxation": {"source": "a guess, made by putting other elements into a structure that a learned potential had relaxed, and scaling its cell", "space_group": "P4/mmm", "cell": {"a": 4.329, "c": 11.422}, "sites": [["La", "2g", 0, 0, 0.3032], ["Co", "1a", 0, 0, 0], ["Al", "2e", 0, 0.5, 0.5], ["Al", "2h", 0.5, 0.5, 0.3085], ["Al", "4i", 0, 0.5, 0.1155]]}}, "notes_on_the_results": {"notes": ["No lower state came from starting with parallel or opposed spins."]}, "run_times": {"relaxation_and_ground_state": ["The learned potential PET-OMat, first guess at the structure, which DFT may not use (11 atoms): 9 s on 4 vCPUs (AMD EPYC).", "r²SCAN single point, 5 runs (11 atoms): from 9 s (144 k-points, light settings) to 15 s (50 k-points, spin-polarised) on 4 vCPUs (AMD EPYC), summing to 64 s.", "r²SCAN single point, 3 runs (22 atoms, 72 k-points, spin-polarised, light settings): 7 to 10 s each on 16 vCPUs (AMD EPYC), summing to 24 s.", "r²SCAN relaxation, 2 runs (11 atoms): 9 s (196 k-points, 5 steps) and 9 s (384 k-points, 4 steps) on 16 vCPUs (AMD EPYC).", "r²SCAN single point with band energies (11 atoms, 196 k-points, bands at 121 k-points): 6 s on 16 vCPUs (AMD EPYC).", "Together these used 18 vCPU-minutes."]}}